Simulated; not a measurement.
{"property": "core-level binding energies and their shifts (XPS)", "surface": "amorphous SiO₂ with 4.1 Si–CH₃ per nm²", "species": "acetone (acetone), after a reaction on the surface. It has become C4H9O (with CH3 from the slab, bonded to the surface's Si). Within the slab 1 Si–C bond opened.", "structure_from": "r²SCAN+rVV10 in our DFT code relaxed it, after a search with a learned potential. That search was for the whole adsorbate and met this product on the way, so other products may lie lower, and the barrier to it wasn't calculated. In that functional it lies at -1.66 eV from the clean slab and the free adsorbate.", "series": ["Core levels of the products of the adsorption of aldehydes and ketones on amorphous SiO₂ with 4.1 Si–CH₃ per nm², changing the groups on the carbonyl", "Core levels of the products of the adsorption of acetone on the metals, nitrides and oxides that meet in selective deposition, changing the surface", "Core levels of the products of the adsorption of acetone on amorphous SiO₂, changing how the surface is ended"], "slab": "The slab was cut from a glass that the learned potential PET-MAD-S 1.6 quenched from the melt, and that r²SCAN+rVV10 relaxed to zero stress. Its lower part is held, and the cut bonds there are capped with H or OH. That potential chose which silanols to condense, and annealed the top, and r²SCAN+rVV10 then chose among several forms. CH₃ took the place of every silanol's OH, and one Si bears two. Here its cell has 55 O, 29 Si, 30 H and 9 C in all, on 1.45 nm², which makes 0.69 of the added species per nm². This is one patch of 1.5 nm² of one glass, whose sites differ from each other and from other patches'. It has strained small rings, and hollows about 5 Å deep. Its CH₃ are crowded, so taking one off can also release strain.", "definition": "A binding energy is the energy that takes one electron out of that atom's core shell, with the other electrons relaxed and the nuclei held, as in the main line of an X-ray photoelectron spectrum (XPS). It counts from the clean face's vacuum level, with the substrate's own lines held where they are on the clean face, as spectra are aligned in practice. A measured spectrum counts from the sample's Fermi level, and so lies several eV lower, so it's the distances between the lines here, the substrate's included, that compare with one. A shift is this line less the other, so that a positive one is a higher binding energy. Its initial-state part is the change in the depth of the shell's Kohn–Sham level without a hole, and its final-state part is the rest, which is negative where the hole is better screened. Satellites, multiplets and vibrations are left out.", "method": "Plane-wave PAW DFT in VASP 6.6.1, in r²SCAN, HSE06 and PBEsol, all on that one structure, with a cutoff of 450 eV, real-space projectors, Gaussian smearing of 0.05 eV, the Γ point, and the Coulomb kernel cut off across the vacuum. The PAW files are O, Si_GW, H and C. Each energy is the difference of two self-consistent total energies, with and without the hole (ΔSCF). The hole is spherical and has no spin, and the rest of the core is frozen. The runs have no spin. The electron leaves the slab. Our own classical correction turns the thin slab, with a hole in every cell, into a thick solid with one hole. It treats the hole as a charge in a layered dielectric (after Komsa and Pasquarello, Phys. Rev. Lett. 110, 095505, 2013), whose permittivity is the slab's own answer to a field in r²SCAN. With a hole the bands' fillings are held, with few or no empty bands, so VASP's warnings of too few bands and of their order are expected. The energy is minimised until a step gains under 3 meV, or for at most 16 steps (twice, if those still gain over 30), in PBEsol from the ground state's orbitals, and then in each other functional from the last one's. That aims at the state which grows out of the ground state, though where the hole pulls an empty level down, electrons can drift into it. Charges are Bader's, from critic2, and count the hole's own. They're only a rough guide to a shift, since a hole makes its atom's basin swell, and the border between two atoms of one element moves easily. So a species' gain of Bader electrons overstates what the hole draws from the slab, most of all where its atom is bonded to the surface. A bond here is a distance within about 0.4 Å of the sum of two covalent radii.", "scale": "The calculation gives only differences, so each functional is made to match one measured line of each element, which no shift depends on: O 1s at 539.9 eV in H2O gas (as given by Ozaki et al., 2016); C 1s at 290.84 eV in CH4 gas (as given by Wang and Chong, 2025); Si 2p3/2 at 107.1 eV in SiH4 gas (our estimate from the 107.3 eV that Ozaki et al., 2016 give for Si 2p, which we take for the doublet's centre).", "known_errors": "Our lab check was on OH, water and small molecules on oxides, half of them on TiO₂. r²SCAN missed 14 measured shifts between two lines of one element in one sample by 0.30 eV on average, or 11% of their mean size (HSE06 by 0.31 eV and PBEsol by 0.29 eV), and by 1.1 at most, and had the right sign in 14 of the 14 of 0.2 eV or more. It missed 4 distances between lines of unlike elements by 0.34 eV on average, or 0.16% (HSE06 by 0.26 eV and PBEsol by 0.53 eV), and by 0.5 at most. That met our own marks. It had no case like this one, with such a species on this sort of substrate, so these values' errors may be larger. On the molecules by which we chose the PAW files, r²SCAN's shifts differed on average from those of all-electron PySCF, whose whole core relaxes, by 0.03 eV for O (2%; 8 molecules; 0.05 eV in the final-state part alone), 0.05 eV for C (1%; 10 molecules; 0.03 eV in the final-state part alone) and 0.18 eV for Si (7%; 6 molecules; 0.11 eV in the final-state part alone). In tests on a few insulators and semiconductors, a line moved by 0.03 eV on average and 0.16 at most with the holes twice as far apart, at the same coverage (21 holes, in PBEsol); by 0.03 eV on average and 0.10 at most with a thicker slab (9 holes, in PBEsol); by 0.01 eV on average and 0.08 at most with a finer k-mesh (15 holes, in PBEsol); by 0.03 eV on average and 0.13 at most with a cutoff of 600 eV and exact projectors (9 holes, in r²SCAN). Between our thin slabs of one compound, the distance of the substrate's own lines from each other varies by up to about 0.4 eV (0.7 in SrTiO₃). No shift of a surface species from a free molecule was checked against measurements, and such a one also has the error of the face's vacuum level. The lines are for this coverage, and include the field of the species in the other cells. In three PBEsol tests outside metals, a quarter of the coverage moved a line by 0.14 to 0.37 eV, or 14 to 27% of the species' change to the vacuum level. A line also depends on its structure: bonds 0.02 Å shorter moved one molecule's Hf 4f by 0.22 eV.", "substrate": {"about": "Its own lines are of a hole on one atom near the clean slab's middle, which is only 5 Å under its outermost atoms, moved by their initial-state shifts to the mean of that element's atoms there.", "binding_energy_eV": {"Si 2p3/2": {"r²SCAN": 108.09, "HSE06": 108.1, "PBEsol": 107.83}, "O 1s": {"r²SCAN": 537.34, "HSE06": 537.28, "PBEsol": 537.31}}, "standard_deviation_of_those_atoms'_levels_in_r²SCAN_eV": {"Si": 0.22, "O": 0.18}, "electronic_permittivity_in_the_slab's_middle_in_r²SCAN": 2.3, "change_of_the_vacuum_level_from_the_clean_face's_in_r²SCAN_eV": -0.21}, "lines": [{"line": "O 1s", "atom": "O1", "which_is": "O in C3H6O, bonded to C, and to Si of the surface", "atoms_like_it_with_itself": 1, "bond_lengths_ang": {"C": [1.45], "surface Si": [1.62]}, "height_over_the_clean_face's_outermost_heavy_atom_ang": -0.5, "binding_energy_eV": {"r²SCAN": 537.0, "HSE06": 536.97, "PBEsol": 537.05}, "shifts": [{"from": "the substrate's own line", "eV": {"r²SCAN": -0.34, "HSE06": -0.3, "PBEsol": -0.26}, "initial-state_part_in_r²SCAN_eV": -0.28, "final-state_part_in_r²SCAN_eV": -0.06}, {"from": "free acetone's O bonded to C", "eV": {"r²SCAN": -0.78, "HSE06": -0.82, "PBEsol": -0.84}, "initial-state_part_in_r²SCAN_eV": 0.28, "final-state_part_in_r²SCAN_eV": -1.06}], "in_r²SCAN": {"bader_charge_without_and_with_the_hole_e": [-1.39, -0.79], "species'_gain_of_bader_electrons_with_the_hole": 0.32, "correction_for_the_hole's_images_already_included_eV": 2.37}}, {"line": "C 1s", "atom": "C2", "which_is": "C in C3H6O, bonded to O and 2 C, and to C of the surface", "atoms_like_it_with_itself": 1, "bond_lengths_ang": {"O": [1.45], "C": [1.52, 1.52], "surface C": [1.52]}, "height_over_the_clean_face's_outermost_heavy_atom_ang": 0.9, "binding_energy_eV": {"r²SCAN": 291.92, "HSE06": 292.01, "PBEsol": 291.96}, "shifts": [{"from": "free acetone's C bonded to O and 2 C", "eV": {"r²SCAN": -1.78, "HSE06": -1.82, "PBEsol": -1.74}, "initial-state_part_in_r²SCAN_eV": -0.44, "final-state_part_in_r²SCAN_eV": -1.34}], "in_r²SCAN": {"bader_charge_without_and_with_the_hole_e": [0.54, -0.54], "species'_gain_of_bader_electrons_with_the_hole": 0.62, "correction_for_the_hole's_images_already_included_eV": 2.48}}, {"line": "C 1s", "atom": "C3", "which_is": "C in C3H6O, bonded to 3 H and C", "atoms_like_it_with_itself": 2, "bond_lengths_ang": {"H": [1.09, 1.09, 1.09], "C": [1.52]}, "height_over_the_clean_face's_outermost_heavy_atom_ang": 1.0, "binding_energy_eV": {"r²SCAN": 289.88, "HSE06": 289.9, "PBEsol": 289.86}, "shifts": [{"from": "free acetone's C bonded to 3 H and C", "eV": {"r²SCAN": -1.24, "HSE06": -1.26, "PBEsol": -1.28}, "initial-state_part_in_r²SCAN_eV": -0.42, "final-state_part_in_r²SCAN_eV": -0.82}], "in_r²SCAN": {"bader_charge_without_and_with_the_hole_e": [0.03, -1.1], "species'_gain_of_bader_electrons_with_the_hole": 0.21, "range_of_the_like_atoms'_initial-state_shifts_from_this_one_eV": [0.0, 0.18], "correction_for_the_hole's_images_already_included_eV": 2.49}}, {"line": "Si 2p3/2", "atom": "Si4", "which_is": "surface Si bonded to 3 O, and to O of the species", "atoms_like_it_with_itself": 1, "bond_lengths_ang": {"O": [1.62, 1.64, 1.66], "species O": [1.62]}, "height_over_the_clean_face's_outermost_heavy_atom_ang": -1.5, "binding_energy_eV": {"r²SCAN": 107.8, "HSE06": 107.83, "PBEsol": 107.57}, "shifts": [{"from": "the substrate's own line", "eV": {"r²SCAN": -0.29, "HSE06": -0.27, "PBEsol": -0.26}, "initial-state_part_in_r²SCAN_eV": -0.29, "final-state_part_in_r²SCAN_eV": 0.0}], "in_r²SCAN": {"bader_charge_without_and_with_the_hole_e": [3.21, 3.44], "correction_for_the_hole's_images_already_included_eV": 2.27}}, {"line": "C 1s", "atom": "C5", "which_is": "surface C bonded to 3 H, and to C of the species", "atoms_like_it_with_itself": 1, "bond_lengths_ang": {"H": [1.09, 1.09, 1.09], "species C": [1.52]}, "height_over_the_clean_face's_outermost_heavy_atom_ang": 1.4, "binding_energy_eV": {"r²SCAN": 289.99, "HSE06": 290.02, "PBEsol": 289.98}, "in_r²SCAN": {"bader_charge_without_and_with_the_hole_e": [0.04, -1.1], "correction_for_the_hole's_images_already_included_eV": 2.51}}], "agreement_of_the_functionals": {"shifts_whose_sign_they_agree_on": 5, "shifts_whose_sign_they_disagree_on": 0, "their_mean_span": "0.06 eV, or 6% of the shifts' mean size"}, "clean_face's_top_atoms'_binding_energies_in_r²SCAN_eV": ["C bonded to 3 H and Si, 0.7 Å deep: 289.31", "Si bonded to 3 O and C, 1.6 Å deep: 107.43", "O bonded to 2 Si, 1.6 Å deep: 537.11", "Si bonded to 2 O and 2 C, 1.8 Å deep: 106.66", "Si bonded to 4 O, 2.1 Å deep: 108.08"], "structure": {"about": "In Å, with z along the outward normal. The atoms with lines are numbered, and the rest of the species and the slab's nearest atoms follow.", "cell_ang": [[12.048, 0.0, 0.0], [-0.184, 12.041, 0.0], [0.0, 0.0, 24.0]], "atoms": ["O1 0.00 0.00 0.00", "C2 0.38 0.08 1.40", "C3 1.80 0.61 1.49", "Si4 -0.52 1.15 -1.01", "C5 0.30 -1.35 1.91", "C -0.60 0.97 2.15", "H 1.86 1.64 1.16", "H 2.15 0.56 2.53", "H 2.47 0.00 0.88", "H -0.36 0.98 3.21", "H -1.62 0.60 2.04", "H -0.56 2.00 1.78", "H -0.72 -1.73 1.85", "H 0.96 -2.00 1.32", "H 0.62 -1.40 2.96", "O -2.11 1.43 -0.99", "O 0.26 2.54 -0.61", "O -0.12 0.68 -2.54", "H -2.02 -1.55 -0.19", "H -1.38 -1.23 -1.78", "Si 1.40 3.02 -1.66", "Si -3.24 0.28 -1.35", "C -2.30 -1.31 -1.21", "Si 1.39 0.61 -3.15", "H -0.60 -3.77 0.51", "O 2.17 1.65 -2.16", "H -4.45 0.39 0.81", "O 2.50 4.03 -1.09", "O 0.60 3.83 -2.81"]}, "run_times": ["the ground state of a slab in VASP, in PBEsol and then r²SCAN and then HSE06, with its answer to a field (123 atoms): 1,057 s on 16 vCPUs (AMD EPYC).", "a core hole of a slab in VASP, in PBEsol and then r²SCAN and then HSE06, 5 runs (123 atoms): 406 to 657 s each on 16 vCPUs (AMD EPYC, Intel Xeon)."]}